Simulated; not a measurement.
{"formula": "SrAuAl4", "space_group": "Cmcm", "property": "relaxed structure and formation energy", "method": {"name": "r²SCAN", "program": "our DFT code", "known_error": "On alloys and other crystals with few anions or none in our tests, it missed measured formation enthalpies by 0.05 eV per atom and volumes by 1.5% on average. Its competing phases and elements may have used any of our builds. Put on one zero, their energies agreed within 0.13 meV per atom in nine of ten, but about one magnetic run in fifty ended in another state."}, "notes": ["A learned potential took the relaxation's first steps, and DFT finished it. No distortion of lower symmetry was looked for, except any that an order of spins or orbitals brings, so the crystal may be unstable against one.", "The values with spin–orbit coupling rest on a further run, with no atom moved. All the others leave it out. In our tests on six compounds, our DFT code and VASP differed by 0.01 eV per atom on average in the coupling's effect on the formation energy.", "The hull is built from a list of measured and predicted phases of these elements, in the same method. Most of those were relaxed by a learned potential and then loosely by DFT, which in a few left the potential's cell as it was.", "In our tests the cohesive energies of 22 transition metals missed by 0.4 eV per atom on average, and a compound carries its elements' errors in proportion.", "The states at the Fermi level are averaged over about 0.1 eV.", "A label such as Al1 counts that element's sites, in the structure's order.", "The formation energy is relative to fcc Sr (ferromagnetic in r²SCAN, unlike the real metal; the moments lower that metal by about 8 meV per Sr atom), fcc Au and fcc Al.", "Our list of phases has no other structure of this formula, so none was compared."], "values": {"formation_energy_eV_per_atom": -0.358, "energy_above_hull_meV_per_atom": 99, "cohesive_energy_eV_per_atom": 3.62, "band_gap_eV": 0.0, "states_at_fermi_level_per_eV_per_atom": 0.27, "unenhanced_sommerfeld_coefficient_mJ_per_K2_per_mol_of_atoms": 0.63, "density_g_per_cm3": 5.36, "volume_Å3_per_atom": 20.26, "magnetic_order": "none", "formation_energy_with_spin_orbit_eV_per_atom": -0.377, "band_gap_with_spin_orbit_eV": 0.0, "states_at_fermi_level_with_spin_orbit_per_eV_per_atom": 0.27, "dimensions_of_bonding": 3, "is_polar": false, "nearest_neighbours_Å": {"Au–Al": 2.51, "Al–Al": 2.71, "Sr–Al": 3.04}, "neighbours": {"Sr": "13 Al at 3.04 to 3.59 Å and 2 Au at 3.30 Å", "Au": "7 Al (1 at 2.51, 2 at 2.62 and 4 at 2.65 Å) and 2 Sr at 3.30 Å", "Al1": "6 Al (2 at 2.93 and 4 at 2.99 Å) and 4 Sr at 3.39 Å", "Al2": "1 Au at 2.51 Å, 8 Al (4 at 2.99 and 4 at 3.13 Å) and 3 Sr (1 at 3.04 and 2 at 3.59 Å)", "Al3": "3 Au (1 at 2.62 and 2 at 2.65 Å), 6 Al at 2.71 to 3.21 Å and 3 Sr (2 at 3.19 and 1 at 3.47 Å)"}, "lowest_mixture_of_other_formulas": [{"formula": "Sr2AuAl7", "space_group": "P4mm", "share_of_atoms": 0.556, "formation_energy_eV_per_atom": -0.408, "structure_is_by_analogy": true}, {"formula": "SrAuAl3", "space_group": "I4mm", "share_of_atoms": 0.278, "formation_energy_eV_per_atom": -0.539, "structure_is_by_analogy": true}, {"formula": "AuAl2", "space_group": "Fm-3m", "share_of_atoms": 0.167, "formation_energy_eV_per_atom": -0.483, "structure_is_from": "the Materials Project"}], "energy_above_that_mixture_meV_per_atom": 99}, "structure": {"cell": {"a": 4.337, "b": 16.07, "c": 6.975}, "sites": [["Sr", "4c", 0, 0.3793, 0.25], ["Au", "4c", 0, 0.7245, 0.25], ["Al", "4a", 0, 0, 0], ["Al", "4c", 0, 0.5682, 0.25], ["Al", "8f", 0, 0.1806, 0.0557]], "relaxed_in": "r²SCAN", "before_relaxation": {"source": "a calculated one from the Alexandria database", "space_group": "Cmcm", "cell": {"a": 4.371, "b": 16.148, "c": 6.993}, "sites": [["Sr", "4c", 0, 0.3793, 0.25], ["Au", "4c", 0, 0.7247, 0.25], ["Al", "4a", 0, 0, 0], ["Al", "4c", 0, 0.567, 0.25], ["Al", "8f", 0, 0.1787, 0.0556]]}}, "notes_on_the_results": {"notes": ["No moments survive from a start with parallel spins."]}, "run_times": {"relaxation_and_ground_state": ["The learned potential PET-MAD, first guess at the structure, which DFT may not use (12 atoms): 12 s on 4 vCPUs (AMD EPYC).", "Our DFT code, r²SCAN single point, 4 runs (12 atoms): from 9 s (160 k-points, light settings) to 27 s (360 k-points) on 4 vCPUs (AMD EPYC), summing to 74 s.", "Our DFT code, r²SCAN relaxation, 2 runs (12 atoms): 11 s (162 k-points, 5 steps) and 11 s (360 k-points, 4 steps) on 16 vCPUs (AMD EPYC).", "Our DFT code, r²SCAN single point with band energies (12 atoms, 200 k-points, bands at 175 k-points): 9 s on 16 vCPUs (AMD EPYC).", "Our DFT code, r²SCAN single point with density of states (12 atoms, 135 k-points, 1,080-point k-mesh for the density of states): 8 s on 16 vCPUs (AMD EPYC).", "Our DFT code, r²SCAN+SOC single point with density of states (12 atoms, 135 k-points, 1,080-point k-mesh for the density of states): 27 s on 16 vCPUs (AMD EPYC).", "Together these used 23 vCPU-minutes."]}}